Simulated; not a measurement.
{"formula": "Ca4Bi6O13", "space_group": "Amm2", "property": "elastic stiffness", "method": {"name": "r²SCAN, from the stresses under strains of about 1% with the atoms relaxed, at 0 K", "program": "dft", "known_error": "In our tests of r²SCAN on semiconductors and insulators without moments, the bulk modulus was typically 6% from the measured one (167 crystals), and the shear modulus 4%, mostly too high (57)."}, "notes": ["The constants are the independent ones, in Voigt's notation, with x along a and y in the plane of a and b.", "The first three moduli are a polycrystal's, as Hill's means of Reuss's and Voigt's bounds, and they give the sound speeds and the Debye temperature. The hydrostatic bulk modulus is a single crystal's, in the limit of zero pressure. The minimum conductivity is Cahill's estimate of what vibrations alone would carry in the same solid fully disordered, at high temperature, and isn't the crystal's.", "An elastically stable crystal can still have unstable vibrations.", "The values leave out spin–orbit coupling.", "The remaining notes are on the crystal's structure and ground state.", "With spin–orbit coupling a gap in r²SCAN is usually too narrow, so it needn't be nearer the real one than the gap without."], "structure": {"cell": {"a": 7.229, "b": 17.476, "c": 5.935}, "sites": [["Ca", "8f", 0.2469, 0.2147, 0], ["Bi", "4c", 0.2722, 0, 0.0705], ["Bi", "4d", 0, 0.1118, 0.5495], ["Bi", "4e", 0.5, 0.1137, 0.5578], ["O", "2a", 0, 0, 0.1677], ["O", "4d", 0, 0.217, 0.7157], ["O", "4e", 0.5, 0.2203, 0.7059], ["O", "8f", 0.2432, 0.1536, 0.3559], ["O", "8f", 0.267, 0.0895, 0.84]], "relaxed_in": "r²SCAN", "starting_structure": "a calculated one from the Alexandria database"}, "values": {"bulk_modulus_GPa": 64.2, "shear_modulus_GPa": 29.1, "young_modulus_GPa": 75.7, "poisson_ratio": 0.3, "elastically_stable": true, "elastic_constants_GPa": {"C11": 137, "C12": 35.8, "C13": 50.7, "C22": 88.3, "C23": 33.0, "C33": 131, "C44": 32.7, "C55": 30.0, "C66": 14.4}, "density_g_per_cm3": 7.18, "hydrostatic_bulk_modulus_GPa": 62.3, "bulk_modulus_bounds_GPa": [62.3, 66.2], "shear_modulus_bounds_GPa": [26.9, 31.2], "universal_anisotropy_index": 0.87, "bulk_over_shear_modulus": 2.21, "young_moduli_along_x_y_z_GPa": [111, 75.5, 108], "linear_compressibilities_along_x_y_z_per_TPa": [3.6, 8.32, 4.13], "longitudinal_sound_speed_km_per_s": 3.79, "transverse_sound_speed_km_per_s": 2.01, "mean_sound_speed_km_per_s": 2.25, "debye_temperature_K": 264, "minimum_lattice_thermal_conductivity_W_per_m_K": 0.68}, "ground_state": {"method": "r²SCAN", "program": "dft", "energy_above_hull_meV_per_atom": 4, "magnetic_order": "none"}, "notes_on_the_results": {"notes": ["The remaining notes are on the crystal's structure and ground state.", "Without spin–orbit coupling, a wide gap in r²SCAN of an oxide of Bi is typically within about 10% of the measured edge of absorption."]}, "run_times": {"this_property": ["r²SCAN relaxation in a fixed cell for the elastic constants, 7 runs (23 atoms, 48 k-points): from 19 s (4 steps) to 44 s (6 steps) on 16 vCPUs (AMD EPYC), summing to 4.0 min."]}}